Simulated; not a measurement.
{"material": "amorphous HfO₂", "defect": "Pt in place of Hf", "method": "These results are calculated by density functional theory, in the hybrid HSE06 unless a key names another functional. The film is modelled by 6 periodic cells, with no surface, which were chosen from 12 for a low energy and a wide gap. First the learned potential PET-MAD-S 1.6 quenched them from the melt at about 70 K/ps, with springs to keep hot anions from pairing. r²SCAN then aged each by keeping whichever of over 100 local disturbances lowered it, and r²SCAN+rVV10 relaxed it to zero stress. Plain r²SCAN then relaxed its atoms once more. Each site is a random Hf atom of a cell. The film only relaxes about the defect, and isn't melted or annealed with it, so an impurity that was there during growth may be bonded otherwise. Our plane-wave PAW DFT code relaxed each charge at fixed volume and spin, first in r²SCAN (500 eV) from distorted starts and from the neighbouring charges' structures, and then in HSE06 (450 eV) from the best of those, at Γ. Spin–orbit coupling and zero-point motion are left out. Charged cells have Kumagai and Oba's correction, and vertical levels that of Gake et al., both in our own code, with the film's dielectric constants from perturbation theory in r²SCAN, at Γ in one to three of its cells.", "known_error": "In our tests, mostly on vacancies, H and main-group guests in oxides and nitrides, a site's thermodynamic level in HSE06 moved by 0.05 eV in VASP at the same structures (root mean square), by 0.2 in a cell four times as large, and by 0.2 with 60% more starts, which moved a mean of six sites by 0.1. Most hardly moved, and a few by 1 eV or more. Those starts moved HSE06's vertical levels by 0.4 eV, and formation energies in both HSE06 and r²SCAN by 0.2, apart from two sites in Si₃N₄. Where we compared them, HSE06's gaps of such cells lay from about 1.5 eV under measured ones (SiO₂ and AlN) to about 1 over (Nb₂O₅), so whether a level near an edge is in a real film's gap isn't settled.", "check_against_measurements": "In HSE06, eleven vertical levels in amorphous oxides were 0.9 eV from measured absorption, photoemission and detrapping energies (root mean square), which misses our bar of 0.6, though an absorption also has the attraction that these leave out. The error in a change was 1.2 eV, against 2.1 for predicting none. HSE06's thermodynamic levels in two silicate glasses failed against redox potentials in melts: under 80% of pairs were in order, and changes were worse than predicting none. A melt compensates each charge and these cells don't, and the errors follow the defect's charge, by about 1 eV for each unit.", "definitions": "A level is the Fermi level at which two relaxed charges are equal in energy, whatever barrier lies between them. A vertical level keeps the atoms of its first charge, and has no attraction between electron and hole. Each method's edges are its own highest filled and lowest empty levels of the same cell with nothing added. They can be tail states, and they and the film's own traps can lie on the miscoordinated atoms that a fast quench leaves. U is the level at which a charge gains an electron less that at which it loses one. It is given only at sites where every carrier is on or beside the defect, and the spin on the Pt changes in both steps with no bond between anions made or broken, so its mean needn't be the difference of the mean levels. A carrier counts as spread if under about half of it lies in a sphere of 15 atoms' volume. So small a cell can't hold a shallow, hydrogen-like state. A state with no unpaired electron is spin-restricted. Each method has its own state of each charge, which is the lowest that it found, except that one with a spread carrier has to be 0.7 eV lower to count, and one with a carrier trapped elsewhere 0.5 eV. Charges that weren't tried can be lower, as the film itself can trap further carriers. A bond is any contact within 0.45 Å of the covalent radii's sum that no third atom bridges at over 80°. Formation energies have the Fermi level at the method's own valence edge, and exchange atoms with fcc Pt and hcp Hf. They leave out what the glass itself gained, where undoing the defect shows a gain. If the Pt held all the change, its formal valence would be the charge plus 4. An atom's spin or share is that in its Voronoi cell.", "charges_tried": ["+1", "0", "−1", "−2", "−3", "−4"], "site": "4 of 6", "place_angstrom": [2.88, 9.16, 7.96], "bonds_of_the_Hf_that_was_there_in_r2scan": "O at 1.94, O at 1.97, O at 2.08, O at 2.18, O at 2.37, O at 2.40, O at 2.56 Å", "the_host_cells_atoms_by_number_of_bonds_in_r2scan": {"Hf": {"5": 1, "6": 12, "7": 23}, "O": {"2": 1, "3": 48, "4": 23}}, "structure_before_relaxing_made_from_the_r2scan_host": {"lattice_angstrom": [[10.731, 0.354, -0.204], [0.352, 11.184, -0.263], [-0.196, -0.263, 11.079]], "positions_angstrom": {"Hf1": [8.15, 4.39, 10.36], "Hf2": [6.52, 8.17, 0.96], "Hf3": [5.05, 9.75, 4.28], "Hf4": [5.68, 4.62, 1.51], "Hf5": [9.13, 2.59, 6.93], "Hf6": [9.93, 0.0, 9.22], "Hf7": [9.82, 0.9, 3.98], "Hf8": [9.76, 9.43, 1.29], "Hf9": [4.0, 7.22, 2.78], "Hf10": [4.37, 0.43, 7.4], "Hf11": [1.1, 4.89, 3.71], "Hf12": [6.21, 9.71, 9.57], "Hf13": [6.88, 1.65, 9.15], "Hf14": [8.8, 4.62, 2.67], "Hf15": [0.75, 5.02, 8.54], "Hf16": [2.84, 2.95, 1.49], "Hf17": [4.22, 3.53, 9.6], "Hf18": [8.93, 1.56, 1.19], "Hf19": [5.09, 0.73, 1.25], "Hf20": [7.72, 10.66, 6.11], "Hf21": [0.79, 6.07, 0.69], "Hf22": [3.02, 6.62, 5.92], "Hf23": [1.5, 8.84, 3.81], "Hf24": [3.48, 6.77, 10.52], "Hf25": [1.32, 0.41, 6.57], "Hf26": [8.81, 7.66, 9.38], "Hf27": [3.44, 3.35, 5.3], "Hf28": [8.58, 8.11, 4.08], "Hf29": [6.67, 1.88, 3.67], "Hf30": [6.2, 4.93, 4.94], "Hf31": [9.03, 5.56, 6.01], "Hf32": [1.25, 0.03, 1.23], "Hf33": [10.7, 8.42, 6.75], "Hf34": [1.67, 1.64, 9.66], "Hf35": [5.88, 6.75, 8.15], "O36": [5.63, 9.95, 0.49], "O37": [5.1, 6.67, 1.01], "O38": [7.47, 6.11, 9.5], "O39": [10.81, 1.42, 2.28], "O40": [2.19, 3.48, 8.79], "O41": [7.95, 0.95, 5.09], "O42": [9.07, 11.05, 2.36], "O43": [10.54, 1.93, 5.62], "O44": [8.76, 2.49, 3.21], "O45": [7.03, 6.04, 6.59], "O46": [2.13, 6.72, 3.82], "O47": [0.91, 9.97, 7.49], "O48": [4.83, 2.74, 2.04], "O49": [7.5, 5.55, 1.09], "O50": [7.88, 6.13, 4.14], "O51": [3.53, 10.28, 5.97], "O52": [2.49, 0.38, 8.3], "O53": [5.38, 7.78, 9.98], "O54": [5.5, 0.1, 5.78], "O55": [1.67, 4.58, 1.75], "O56": [1.22, 2.21, 0.44], "O57": [6.34, -0.13, 8.14], "O58": [2.55, 7.16, 1.2], "O59": [5.06, 2.26, 8.2], "O60": [8.18, 8.28, 2.1], "O61": [4.12, 7.58, 7.42], "O62": [6.98, 1.55, 1.65], "O63": [10.22, 4.3, 7.11], "O64": [2.44, 3.2, 3.6], "O65": [2.91, 1.73, 6.24], "O66": [9.73, 9.28, 8.5], "O67": [1.78, 5.71, 10.11], "O68": [10.23, 11.03, 0.0], "O69": [3.05, 0.75, 1.72], "O70": [9.72, 6.76, 7.74], "O71": [7.91, 3.78, 5.74], "O72": [10.1, 5.19, 10.02], "O73": [3.5, 1.85, 10.62], "O74": [8.49, 0.78, 7.7], "O75": [9.36, 9.54, 5.64], "O76": [4.84, 5.41, 3.28], "O77": [4.58, 10.01, 8.48], "O78": [1.73, 8.3, 5.84], "O79": [1.09, 10.66, 4.57], "O80": [3.34, 9.27, 3.18], "O81": [6.86, 3.97, 3.11], "O82": [3.91, 4.5, 0.41], "O83": [5.89, 0.49, 10.49], "O84": [5.64, 8.46, 2.71], "O85": [1.08, 9.51, 1.84], "O86": [5.39, 2.95, 4.89], "O87": [10.1, 4.61, 4.29], "O88": [6.19, 3.38, 10.49], "O89": [7.15, 8.39, 8.21], "O90": [10.33, 7.99, -0.09], "O91": [2.65, 8.36, 9.71], "O92": [4.42, 7.64, 4.81], "O93": [6.98, 9.12, 4.89], "O94": [10.78, 1.75, 8.21], "O95": [1.06, -0.29, 10.27], "O96": [4.49, 5.06, 6.08], "O97": [8.91, 12.51, 9.95], "O98": [8.02, 9.16, -0.31], "O99": [4.52, 5.47, 9.13], "O100": [-0.42, 8.39, 3.39], "O101": [1.52, 6.6, 7.56], "O102": [5.43, 0.21, 3.24], "O103": [2.0, 4.79, 5.6], "O104": [8.94, 3.34, 11.97], "O105": [10.29, 6.02, 2.15], "O106": [8.04, 3.32, 8.59], "O107": [10.03, 7.14, 5.25], "Pt108": [2.88, 9.16, 7.96]}}, "gap_in_hse06_ev": 5.55, "gap_in_r2scan_ev": 4.42, "levels": [{"charges": "+1/0", "above_valence_edge_in_hse06_ev": 1.46, "below_conduction_edge_in_hse06_ev": 4.09, "above_valence_edge_in_r2scan_ev": 0.76, "notes_on_hse06": ["Here the spin changes on the atoms beside the Pt, and hardly on the Pt itself."]}, {"charges": "0/−1", "above_valence_edge_in_hse06_ev": 2.42, "below_conduction_edge_in_hse06_ev": 3.13, "above_valence_edge_in_r2scan_ev": 1.65}, {"charges": "−1/−2", "above_valence_edge_in_hse06_ev": 2.33, "below_conduction_edge_in_hse06_ev": 3.22, "above_valence_edge_in_r2scan_ev": 1.55}, {"charges": "−2/−3", "above_valence_edge_in_hse06_ev": 3.74, "below_conduction_edge_in_hse06_ev": 1.81, "above_valence_edge_in_r2scan_ev": 2.91}, {"charges": "−3/−4", "above_valence_edge_in_hse06_ev": 3.69, "below_conduction_edge_in_hse06_ev": 1.86, "above_valence_edge_in_r2scan_ev": 2.84}, {"charges": "0/−2", "above_valence_edge_in_hse06_ev": 2.38, "below_conduction_edge_in_hse06_ev": 3.17, "above_valence_edge_in_r2scan_ev": 1.6}, {"charges": "−2/−4", "above_valence_edge_in_hse06_ev": 3.72, "below_conduction_edge_in_hse06_ev": 1.83, "above_valence_edge_in_r2scan_ev": 2.87}], "vertical_levels": [{"from_charge": "+1", "to_charge": "0", "above_valence_edge_in_hse06_ev": 2.73, "below_conduction_edge_in_hse06_ev": 2.82}, {"from_charge": "0", "to_charge": "+1", "above_valence_edge_in_hse06_ev": 0.27, "below_conduction_edge_in_hse06_ev": 5.28}, {"from_charge": "0", "to_charge": "−1", "above_valence_edge_in_hse06_ev": 4.24, "below_conduction_edge_in_hse06_ev": 1.31}, {"from_charge": "−1", "to_charge": "0", "above_valence_edge_in_hse06_ev": 0.56, "below_conduction_edge_in_hse06_ev": 4.99}, {"from_charge": "−1", "to_charge": "−2", "above_valence_edge_in_hse06_ev": 3.72, "below_conduction_edge_in_hse06_ev": 1.83}, {"from_charge": "−2", "to_charge": "−1", "above_valence_edge_in_hse06_ev": 0.67, "below_conduction_edge_in_hse06_ev": 4.88}, {"from_charge": "−2", "to_charge": "−3", "above_valence_edge_in_hse06_ev": 5.27, "below_conduction_edge_in_hse06_ev": 0.28}, {"from_charge": "−3", "to_charge": "−2", "above_valence_edge_in_hse06_ev": 2.06, "below_conduction_edge_in_hse06_ev": 3.49}, {"from_charge": "−3", "to_charge": "−4", "above_valence_edge_in_hse06_ev": 5.2, "below_conduction_edge_in_hse06_ev": 0.35}, {"from_charge": "−4", "to_charge": "−3", "above_valence_edge_in_hse06_ev": 2.15, "below_conduction_edge_in_hse06_ev": 3.4}], "u_by_charge_in_hse06_ev": {"−1": -0.09, "−2": 1.41, "−3": -0.05}, "states_in_hse06": [{"charge": "+1", "unpaired_electrons": 1, "carriers": "on or beside the defect", "lowest_of_the_charges_tried_at_fermi_levels": "below 1.46 eV", "formation_energy_in_r2scan_ev": 9.76, "correction_included_in_hse06_ev": 0.0, "bonds_of_the_added_Pt": "O at 1.95, O at 1.97, O at 1.98, O at 2.00, O at 2.06, O at 2.10 Å", "atoms_with_most_spin": [{"atom": "O91", "spin": 0.82, "from_the_added_atom_angstrom": 1.9, "bonds": "Pt at 1.95, Hf at 2.30 Å"}, {"atom": "Pt108", "spin": 0.11}], "unpaired_electrons_tried_in_either_method": [1, 3, 5], "starts": {"HSE06": 3, "r²SCAN": 17}, "largest_force_ev_per_angstrom": 0.028, "relaxed_positions_of_atoms_that_moved_over_0.15_angstrom": {"Hf12": [6.01, 9.69, 9.55], "Hf24": [3.55, 6.58, 10.51], "Hf27": [3.47, 3.28, 5.14], "O47": [1.07, 10.03, 7.5], "O52": [2.53, 0.81, 8.22], "O55": [1.76, 4.72, 1.71], "O61": [4.28, 7.6, 7.29], "O65": [2.97, 1.62, 5.99], "O67": [1.71, 5.85, 10.06], "O77": [4.3, 10.0, 8.49], "O82": [3.93, 4.66, 0.27], "O91": [2.48, 8.11, 9.16], "O101": [1.49, 6.4, 7.4], "O103": [2.07, 4.73, 5.47], "Pt108": [2.91, 9.02, 7.5]}}, {"charge": "0", "unpaired_electrons": 0, "carriers": "on or beside the defect", "lowest_of_the_charges_tried_at_fermi_levels": "above 1.46 eV and below 2.38 eV", "formation_energy_in_r2scan_ev": 10.52, "bonds_of_the_added_Pt": "O at 1.96, O at 1.98, O at 1.99, O at 2.04, O at 2.09, O at 2.12 Å", "other_minima": [{"uncorrected_energy_over_this_in_hse06_ev": 0.87, "unpaired_electrons": 2}], "unpaired_electrons_tried_in_either_method": [0, 2, 4], "starts": {"HSE06": 2, "r²SCAN": 15}, "largest_force_ev_per_angstrom": 0.022, "relaxed_positions_of_atoms_that_moved_over_0.15_angstrom": {"Hf12": [6.04, 9.69, 9.54], "Hf24": [3.42, 6.85, 10.38], "Hf27": [3.48, 3.3, 5.17], "O47": [1.06, 10.04, 7.51], "O52": [2.52, 0.78, 8.21], "O55": [1.76, 4.7, 1.74], "O61": [4.3, 7.62, 7.3], "O65": [2.98, 1.64, 6.01], "O77": [4.33, 10.01, 8.49], "O91": [2.54, 8.15, 9.24], "O101": [1.49, 6.38, 7.4], "O103": [2.09, 4.75, 5.48], "Pt108": [2.93, 9.04, 7.51]}}, {"charge": "−1", "unpaired_electrons": 1, "carriers": "on or beside the defect", "formation_energy_in_r2scan_ev": 12.17, "correction_included_in_hse06_ev": 0.15, "bonds_of_the_added_Pt": "O at 1.92, O at 1.94, O at 1.97, O at 2.12 Å", "atoms_with_most_spin": [{"atom": "Pt108", "spin": 0.55}, {"atom": "O91", "spin": 0.24, "from_the_added_atom_angstrom": 1.9, "bonds": "Pt at 1.92, Hf at 2.01 Å"}, {"atom": "O61", "spin": 0.16, "from_the_added_atom_angstrom": 1.9, "bonds": "Pt at 1.94, Hf at 2.07, Hf at 2.10 Å"}], "other_minima": [{"uncorrected_energy_over_this_in_hse06_ev": 0.23, "unpaired_electrons": 1}], "unpaired_electrons_tried_in_either_method": [1, 3], "starts": {"HSE06": 2, "r²SCAN": 19}, "largest_force_ev_per_angstrom": 0.038, "relaxed_positions_of_atoms_that_moved_over_0.15_angstrom": {"Hf25": [1.44, 0.18, 6.43], "Hf33": [10.73, 8.61, 6.73], "O43": [10.56, 1.8, 5.72], "O47": [0.61, 10.23, 7.36], "O51": [3.56, 10.33, 5.77], "O52": [2.41, 0.61, 8.19], "O57": [6.22, -0.22, 8.16], "O61": [4.37, 7.56, 7.25], "O70": [9.9, 6.84, 7.78], "O74": [8.35, 0.84, 7.7], "O77": [4.36, 9.89, 8.57], "O78": [1.61, 8.3, 5.69], "O79": [1.09, 10.63, 4.38], "O91": [2.58, 8.43, 10.23], "O94": [10.52, 1.99, 8.51], "O101": [1.78, 6.85, 7.76], "Pt108": [3.05, 8.44, 8.37]}}, {"charge": "−2", "unpaired_electrons": 0, "carriers": "on or beside the defect", "lowest_of_the_charges_tried_at_fermi_levels": "above 2.38 eV and below 3.72 eV", "formation_energy_in_r2scan_ev": 13.72, "correction_included_in_hse06_ev": 0.33, "bonds_of_the_added_Pt": "O at 1.96, O at 1.99, O at 2.09, O at 2.09 Å", "other_minima": [{"uncorrected_energy_over_this_in_hse06_ev": 0.09, "unpaired_electrons": 0}, {"uncorrected_energy_over_this_in_hse06_ev": 0.86, "unpaired_electrons": 2}], "unpaired_electrons_tried_in_either_method": [0, 2], "starts": {"HSE06": 3, "r²SCAN": 19}, "largest_force_ev_per_angstrom": 0.026, "relaxed_positions_of_atoms_that_moved_over_0.15_angstrom": {"Hf1": [8.14, 4.22, 10.34], "Hf7": [10.02, 1.03, 3.85], "Hf8": [9.64, 9.36, 1.22], "Hf10": [4.27, 0.3, 7.45], "Hf11": [1.1, 4.94, 3.85], "Hf15": [1.1, 5.08, 8.08], "Hf21": [0.82, 5.62, 0.59], "Hf22": [3.05, 6.92, 5.93], "Hf23": [1.46, 8.82, 3.65], "Hf25": [1.44, 0.13, 6.5], "Hf26": [9.03, 7.37, 9.5], "Hf27": [3.42, 3.4, 5.56], "Hf32": [2.0, -0.84, 1.03], "Hf33": [10.73, 8.58, 6.82], "Hf34": [1.54, 1.77, 9.62], "Hf35": [6.01, 6.69, 8.2], "O39": [10.85, 1.56, 2.14], "O40": [2.34, 3.48, 8.53], "O42": [9.21, 11.05, 2.43], "O43": [10.65, 1.79, 5.7], "O47": [0.6, 10.2, 7.46], "O51": [3.59, 10.34, 5.75], "O52": [2.42, 0.52, 8.29], "O55": [1.95, 4.66, 2.05], "O56": [1.3, 3.35, 0.04], "O58": [2.51, 6.98, 1.18], "O61": [4.46, 7.66, 7.18], "O64": [2.37, 3.31, 3.95], "O66": [9.86, 9.15, 8.67], "O67": [1.72, 5.72, 9.93], "O68": [9.76, 10.9, -0.14], "O69": [3.07, 0.79, 1.57], "O70": [10.01, 6.72, 7.74], "O72": [9.84, 5.29, 10.07], "O76": [4.96, 5.53, 3.27], "O77": [4.5, 9.9, 8.66], "O78": [1.53, 8.39, 5.66], "O79": [1.18, 10.65, 4.36], "O80": [3.2, 9.37, 2.65], "O85": [0.88, 9.53, 1.72], "O89": [7.26, 8.29, 8.27], "O90": [10.42, 7.8, 0.08], "O91": [2.65, 8.7, 10.48], "O92": [4.18, 7.97, 4.63], "O94": [10.56, 1.91, 8.43], "O95": [0.87, 0.02, 10.6], "O96": [4.45, 5.25, 5.93], "O97": [8.92, 12.74, 9.97], "O98": [8.05, 8.88, -0.29], "O101": [1.85, 7.02, 7.74], "O103": [1.89, 5.01, 6.05], "O105": [10.39, 5.8, 2.16], "O106": [7.93, 3.3, 8.47], "Pt108": [3.18, 8.47, 8.47]}}, {"charge": "−3", "unpaired_electrons": 1, "carriers": "on or beside the defect", "formation_energy_in_r2scan_ev": 16.62, "correction_included_in_hse06_ev": 0.82, "bonds_of_the_added_Pt": "O at 2.05, O at 2.14, O at 2.16, Hf at 2.73 Å", "atoms_with_most_spin": [{"atom": "Pt108", "spin": 0.7}, {"atom": "O61", "spin": 0.17, "from_the_added_atom_angstrom": 2.2, "bonds": "Hf at 1.99, Hf at 2.02, Pt at 2.16 Å"}], "unpaired_electrons_tried_in_either_method": [1, 3], "starts": {"HSE06": 1, "r²SCAN": 24}, "largest_force_ev_per_angstrom": 0.032, "relaxed_positions_of_atoms_that_moved_over_0.15_angstrom": {"Hf1": [8.22, 4.26, 10.34], "Hf3": [4.89, 9.94, 4.17], "Hf8": [9.63, 9.3, 1.28], "Hf10": [4.21, 0.36, 7.45], "Hf11": [1.12, 4.91, 3.87], "Hf18": [9.03, 1.42, 1.15], "Hf19": [5.11, 0.88, 1.13], "Hf20": [7.6, 10.71, 6.03], "Hf21": [0.9, 5.65, 0.67], "Hf22": [3.02, 6.82, 5.98], "Hf24": [3.39, 7.07, 10.6], "Hf25": [1.37, 0.23, 6.55], "Hf32": [1.79, -0.61, 1.28], "Hf33": [10.7, 8.56, 6.81], "Hf34": [1.56, 1.81, 9.74], "Hf35": [5.99, 6.66, 8.25], "O36": [5.72, 10.08, 0.47], "O39": [10.91, 1.22, 2.13], "O47": [0.58, 10.23, 7.45], "O49": [7.6, 5.42, 1.09], "O51": [3.46, 10.43, 5.76], "O52": [2.38, 0.62, 8.32], "O55": [2.08, 4.82, 2.11], "O56": [1.35, 3.37, 0.22], "O60": [8.02, 8.24, 2.2], "O61": [4.49, 7.44, 7.22], "O64": [2.37, 3.17, 3.77], "O66": [9.84, 9.21, 8.66], "O67": [1.78, 5.92, 10.07], "O68": [9.92, 10.83, -0.1], "O69": [3.05, 0.92, 1.7], "O72": [10.15, 5.09, 9.88], "O75": [9.16, 9.45, 5.77], "O76": [4.99, 5.51, 3.27], "O77": [4.39, 9.91, 8.51], "O78": [1.53, 8.32, 5.73], "O80": [3.09, 9.66, 2.9], "O84": [5.39, 8.59, 2.62], "O85": [0.87, 9.27, 1.79], "O90": [10.28, 7.69, 0.06], "O91": [2.85, 8.97, 10.97], "O92": [4.13, 7.97, 4.67], "O93": [6.85, 9.22, 4.78], "O94": [10.58, 1.95, 8.46], "O95": [0.84, 0.1, 10.63], "O96": [4.48, 5.15, 5.91], "O98": [7.99, 9.01, -0.27], "O101": [1.67, 6.85, 7.7], "O103": [1.98, 4.91, 5.79], "O105": [10.41, 5.77, 2.13], "Pt108": [2.93, 8.47, 8.31]}}, {"charge": "−4", "unpaired_electrons": 0, "carriers": "on or beside the defect", "lowest_of_the_charges_tried_at_fermi_levels": "above 3.72 eV", "formation_energy_in_r2scan_ev": 19.47, "correction_included_in_hse06_ev": 1.44, "bonds_of_the_added_Pt": "O at 2.08, O at 2.09, Hf at 2.62 Å", "unpaired_electrons_tried_in_either_method": [0, 2], "starts": {"HSE06": 1, "r²SCAN": 19}, "largest_force_ev_per_angstrom": 0.025, "relaxed_positions_of_atoms_that_moved_over_0.15_angstrom": {"Hf2": [6.41, 8.29, 1.0], "Hf3": [4.81, 10.02, 4.12], "Hf8": [9.68, 9.26, 1.34], "Hf9": [3.9, 7.03, 2.72], "Hf10": [4.16, 0.35, 7.46], "Hf11": [1.15, 4.9, 3.89], "Hf12": [6.05, 9.69, 9.48], "Hf14": [8.87, 4.49, 2.64], "Hf16": [2.92, 3.11, 1.54], "Hf18": [9.02, 1.38, 1.15], "Hf19": [5.07, 0.9, 1.1], "Hf20": [7.54, 10.71, 6.02], "Hf21": [0.96, 5.68, 0.68], "Hf22": [3.08, 6.87, 6.04], "Hf24": [3.31, 7.32, 10.58], "Hf32": [1.68, -0.47, 1.4], "Hf33": [10.69, 8.59, 6.85], "Hf34": [1.56, 1.88, 9.76], "O36": [5.71, 10.1, 0.47], "O39": [10.89, 1.22, 2.19], "O40": [2.24, 3.63, 8.76], "O41": [7.89, 0.87, 4.95], "O45": [7.13, 5.91, 6.65], "O47": [0.5, 10.29, 7.45], "O49": [7.65, 5.45, 1.1], "O51": [3.4, 10.47, 5.79], "O52": [2.35, 0.66, 8.36], "O54": [5.33, 0.2, 5.76], "O55": [2.22, 4.93, 2.14], "O56": [1.37, 3.46, 0.27], "O57": [6.17, -0.21, 8.08], "O60": [8.0, 8.26, 2.23], "O61": [4.81, 7.47, 6.82], "O64": [2.38, 3.17, 3.74], "O66": [9.83, 9.25, 8.69], "O67": [1.8, 5.97, 10.08], "O68": [10.07, 10.79, -0.03], "O69": [3.03, 1.03, 1.68], "O72": [10.18, 5.1, 9.91], "O74": [8.29, 0.85, 7.64], "O75": [9.11, 9.45, 5.81], "O76": [5.03, 5.49, 3.27], "O77": [4.32, 9.86, 8.48], "O78": [1.51, 8.34, 5.79], "O79": [0.92, 10.55, 4.6], "O80": [3.03, 10.05, 2.97], "O83": [5.78, 0.51, 10.35], "O84": [5.25, 8.58, 2.6], "O85": [0.92, 9.24, 1.89], "O90": [10.28, 7.69, 0.09], "O91": [2.83, 9.14, 11.08], "O92": [3.8, 8.13, 4.5], "O93": [6.81, 9.24, 4.73], "O94": [10.57, 1.97, 8.48], "O95": [0.81, 0.22, 10.68], "O96": [4.5, 5.13, 5.88], "O99": [4.61, 5.45, 8.96], "O100": [-0.51, 8.33, 3.52], "O101": [1.64, 6.83, 7.68], "O102": [5.33, 0.34, 3.15], "O103": [2.01, 4.89, 5.78], "O104": [9.02, 3.2, 11.91], "O105": [10.47, 5.69, 2.1], "Pt108": [2.8, 8.45, 8.27]}}]}